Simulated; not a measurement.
{"formula": "AsTe", "space_group": "P-3m1", "property": "band gap", "method": {"name": "HSE06, without phonons or spin–orbit coupling, but for the values that name the coupling", "program": "dft", "known_error": "In our tests HSE06 closed several narrow gaps, of up to 0.3 eV, and an optical one of 0.75 eV. A zero can also be false where the real crystal has a lower symmetry."}, "notes": ["The calculation keeps the crystal's symmetry, so it could miss a gap that needs orbitals or charges to order, or atoms to pair."], "structure": {"cell": {"a": 4.015, "c": 22.976}, "sites": [["As", "2c", 0, 0, 0.1373], ["As", "2d", "1/3", "2/3", 0.2993], ["As", "2d", "1/3", "2/3", 0.5265], ["Te", "2c", 0, 0, 0.369], ["Te", "2d", "1/3", "2/3", 0.0675], ["Te", "2d", "1/3", "2/3", 0.7819]], "relaxed_in": "r²SCAN+rVV10", "starting_structure": "a calculated one from the Alexandria database"}, "values": {"band_gap_eV": 0.0, "band_gap_with_spin_orbit_eV": 0.0}, "ground_state": {"method": "r²SCAN+rVV10", "program": "dft", "energy_above_hull_meV_per_atom": 37, "band_gap_eV": 0.0, "band_gap_with_spin_orbit_eV": 0.0, "magnetic_order": "none"}, "notes_on_the_results": {"notes": ["The valence and conduction bands overlap, by at least 0.22 eV.", "When HSE06 is made self-consistent with spin–orbit coupling, any gap is still under 0.05 eV."]}, "run_times": {"this_property": ["HSE06 single point with band energies (12 atoms, 98 k-points, bands at 8 k-points): 83 s on 16 vCPUs (AMD EPYC).", "HSE06+SOC single point with band energies (12 atoms, 98 k-points, bands at 1 k-point): 9.5 min on 16 vCPUs (Intel Xeon).", "Together these used 2.9 vCPU-hours."]}}